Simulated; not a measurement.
{"material": "amorphous Al₅₀La₅₀ oxynitride with 49% N", "family": "amorphous high-κ oxides", "design": {"base": "Al", "second": "La", "second_percent": 50, "third": null, "third_percent": 0, "fourth": null, "fourth_percent": 0, "nitrogen": 49}, "nominal_atomic_percent": {"Al": 22.68, "La": 22.68, "N": 26.78, "O": 27.87}, "method": "One cell of this glass, which learned potentials quenched from the melt and DFT then relaxed. One cell's values scatter about the glass's. Springs kept the hot anions from pairing. So fast a quench leaves more disorder than a real glass has, and the composition may really crystallise or unmix. VASP then calculated the cells in r²SCAN+rVV10 at one k-point, without spin. A cell counts as relaxed if no force is over 0.15 eV/Å. A learned potential proposes how the ions follow a strain or a field, and directions in which it slides are pinned. That can leave one cell's modulus a fifth too high. The moduli are Voigt's averages, an upper bound. Neighbours are counted within 1.32 times the cation's usual distance to its three nearest anions, and their means are over the cations. The mean bond length averages each kind of bond's median. The formation energy is from the elements' crystals and molecules, whose runs had their own cutoff and k-meshes, with no correction. The electrons' responses are plain r²SCAN's. The spectrum is of independent electrons on a finer mesh, with the empty bands raised by HSE06's shift. Tauc's line is fitted where α is 30,000 to 200,000 per cm, and no gap is given where it ends well below the cells' lowest transitions. The index is at 633 nm, from ε∞ in a finite field, with that spectrum's dispersion.", "check_against_measurements": {"summary": "Against measurements on dense films and bulk glasses of oxides and oxynitrides, this method's mean error, and its root-mean-square error in a change, were: density 1% low and 5% (45 cases); Young's modulus 18% low and 21% (29 cases); index 1% high and 3% (34 cases); dielectric constant κ 3% low and 37% (76 cases); Tauc gap 13% low and 23% (31 cases, and 1 with no value). Over amorphous materials of all sorts, they were 1% high and 2% for 50 bond lengths, and 1% high and 13% for 53 coordination numbers. No formation energy or thermal conductivity was compared.", "properties": {"density": {"bar": "met", "least_change_taken_as_resolved": "12%"}, "Young's modulus": {"bar": "missed, with an error in a change of 21% (23% among films), against a bar of 11% and 64% for predicting no change", "least_change_taken_as_resolved": "26%"}, "refractive index": {"bar": "missed, with an error in a change of 4.1% among films, against a bar of 3.5% and 19% for predicting no change", "least_change_taken_as_resolved": "7%"}, "dielectric constant κ": {"bar": "missed, with an error in a change of 37% (45% among films), against a bar of 15% and 90% for predicting no change", "least_change_taken_as_resolved": "57%"}, "Tauc gap": {"bar": "missed, with an error in a change of 23%, against a bar of 9% and 39% for predicting no change", "least_change_taken_as_resolved": "26%"}, "mean bond length": {"bar": "missed, with an error in a change of 2.7% among films, against a bar of 2% and 22% for predicting no change", "least_change_taken_as_resolved": "4%"}, "mean coordination number": {"bar": "missed, with an error in a change of 13% (15% among films), against a bar of 10% and 69% for predicting no change", "least_change_taken_as_resolved": "17%"}}}, "known_limit": "In the comparison with measurements, five of nine films with much La or Zr had a calculated κ of 1.6 to 1.8 times the measured one, though two of LaLuO₃ had a third too little. So a rise in κ that comes from adding either may not be real.", "atoms_in_the_cell": {"Al": 22, "La": 22, "N": 26, "O": 27}, "density_g_per_cm3": 5.157, "youngs_modulus_gpa": 98.382, "mean_coordination": 5.068, "mean_bond_length_angstrom": 2.261, "formation_energy_ev_per_atom": -2.435, "static_dielectric_constant": 21.611, "refractive_index": 2.221, "tauc_gap_ev": 3.32, "bulk_modulus_gpa": 98.588, "shear_modulus_gpa": 36.883, "electronic_dielectric_constant": 4.679, "hse06_gap_between_levels_at_gamma_ev": 3.323, "failures": [], "structure_from_the_learned_potential": {"cubic_cell_side_angstrom": 11.291, "positions_angstrom": {"Al": [[3.402, 8.342, 1.557], [8.824, 10.481, 2.298], [6.592, 9.147, 0.831], [4.306, 5.314, 9.312], [4.494, 3.3, 6.716], [2.45, 0.29, 7.224], [1.572, 6.406, 8.8], [6.341, 8.475, 3.113], [0.98, 2.298, 1.545], [9.296, 9.687, 10.841], [3.433, 0.116, 0.9], [7.671, 4.335, 5.354], [8.244, 11.269, 7.559], [2.516, 4.892, 0.301], [9.13, 1.571, 1.316], [5.226, 3.814, 4.334], [9.118, 7.755, 2.147], [8.189, 6.226, 0.264], [5.074, 6.587, 0.491], [5.056, 0.511, 7.084], [7.023, 5.686, 2.904], [10.29, 2.64, 6.983]], "La": [[10.704, 0.283, 5.004], [0.68, 10.419, 1.724], [10.788, 0.91, 9.616], [7.199, 3.28, 8.12], [6.833, 0.443, 10.427], [2.917, 1.745, 4.052], [7.931, 8.455, 5.662], [10.271, 4.335, 3.036], [2.853, 5.612, 3.319], [5.602, 3.244, 1.005], [9.568, 5.737, 7.666], [11.18, 9.075, 8.205], [0.588, 7.768, 4.828], [3.65, 9.703, 4.712], [3.007, 2.088, 9.802], [6.768, 1.043, 4.085], [3.845, 9.076, 9.451], [1.436, 4.479, 6.448], [0.706, 7.386, 0.397], [10.422, 4.324, 10.636], [7.212, 7.86, 9.169], [4.975, 6.559, 6.204]], "N": [[10.14, 9.21, 2.814], [6.59, 5.595, 1.067], [3.546, 4.056, 5.292], [1.949, 3.855, 1.811], [9.855, 6.155, 1.341], [5.048, 2.473, 3.142], [7.996, 4.241, 3.591], [0.459, 6.589, 7.305], [8.234, 8.268, 0.368], [7.771, 7.329, 3.337], [1.154, 5.518, 10.412], [4.585, 1.031, 11.136], [3.164, 6.533, 1.055], [7.015, 10.127, 2.417], [3.903, 4.12, 10.654], [6.645, 0.91, 8.0], [6.203, 3.243, 5.838], [10.878, 3.293, 8.548], [5.011, 6.899, 9.926], [8.851, 10.412, 9.144], [5.229, 8.17, 1.642], [10.535, 2.693, 1.09], [9.356, 11.167, 0.625], [8.463, 5.622, 9.801], [1.275, 0.058, 8.584], [3.656, 1.802, 7.38]], "O": [[0.095, 2.589, 5.61], [5.605, 8.498, 4.688], [1.781, 8.045, 9.406], [7.482, 5.873, 6.246], [1.772, 1.025, 0.462], [2.021, 8.472, 2.735], [5.997, 9.619, 10.53], [3.331, 11.138, 2.649], [3.89, 10.431, 7.437], [2.937, 9.681, 0.42], [10.947, 9.487, 5.922], [8.908, 3.623, 6.451], [9.688, 1.028, 7.29], [1.95, 0.008, 5.526], [11.016, 9.271, 10.765], [5.006, 0.278, 5.306], [5.398, 5.514, 3.801], [7.666, 2.198, 0.518], [9.018, 0.87, 3.06], [2.922, 7.423, 5.23], [9.068, 7.943, 7.612], [0.646, 5.479, 4.377], [5.177, 4.335, 8.055], [3.011, 5.658, 8.091], [8.131, 10.776, 5.834], [6.044, 8.237, 7.293], [0.792, 1.171, 2.98]]}}, "structure_relaxed_by_dft": {"cubic_cell_side_angstrom": 11.27, "positions_angstrom": {"Al": [[3.407, 8.329, 1.548], [8.816, 10.466, 2.299], [6.585, 9.135, 0.846], [4.318, 5.3, 9.302], [4.483, 3.287, 6.704], [2.419, 0.272, 7.198], [1.581, 6.396, 8.792], [6.337, 8.459, 3.117], [0.986, 2.289, 1.546], [9.27, 9.665, 10.824], [3.443, 0.12, 0.883], [7.658, 4.325, 5.328], [8.21, 11.243, 7.539], [2.514, 4.882, 0.317], [9.124, 1.57, 1.321], [5.198, 3.809, 4.328], [9.118, 7.749, 2.153], [8.179, 6.233, 0.276], [5.077, 6.573, 0.5], [5.031, 0.492, 7.065], [7.016, 5.675, 2.896], [10.27, 2.629, 6.957]], "La": [[10.672, 0.275, 4.997], [0.702, 10.398, 1.702], [10.76, 0.915, 9.6], [7.202, 3.236, 8.08], [6.836, 0.443, 10.411], [2.901, 1.734, 4.074], [7.934, 8.447, 5.645], [10.248, 4.301, 3.038], [2.86, 5.614, 3.317], [5.583, 3.257, 1.021], [9.537, 5.722, 7.648], [11.141, 9.045, 8.197], [0.596, 7.765, 4.822], [3.654, 9.67, 4.691], [3.006, 2.112, 9.768], [6.749, 1.035, 4.058], [3.856, 9.041, 9.419], [1.432, 4.471, 6.444], [0.701, 7.365, 0.406], [10.395, 4.328, 10.629], [7.204, 7.86, 9.16], [4.97, 6.547, 6.208]], "N": [[10.142, 9.204, 2.799], [6.588, 5.588, 1.063], [3.541, 4.069, 5.288], [1.948, 3.848, 1.817], [9.845, 6.154, 1.352], [5.017, 2.471, 3.135], [7.983, 4.231, 3.562], [0.445, 6.583, 7.321], [8.216, 8.258, 0.381], [7.77, 7.317, 3.336], [1.158, 5.515, 10.402], [4.588, 1.054, 11.085], [3.178, 6.517, 1.055], [7.009, 10.111, 2.428], [3.903, 4.12, 10.648], [6.613, 0.908, 7.981], [6.189, 3.248, 5.819], [10.818, 3.3, 8.532], [5.016, 6.887, 9.911], [8.824, 10.379, 9.119], [5.228, 8.151, 1.65], [10.527, 2.687, 1.076], [9.326, 11.151, 0.618], [8.482, 5.664, 9.789], [1.231, 0.057, 8.544], [3.621, 1.786, 7.325]], "O": [[0.121, 2.56, 5.606], [5.601, 8.468, 4.686], [1.792, 8.037, 9.387], [7.469, 5.874, 6.2], [1.784, 1.03, 0.461], [2.04, 8.444, 2.737], [5.984, 9.619, 10.536], [3.321, 11.107, 2.63], [3.856, 10.4, 7.408], [2.939, 9.665, 0.414], [10.855, 9.442, 5.904], [8.912, 3.615, 6.388], [9.632, 1.039, 7.27], [1.918, 11.222, 5.505], [10.979, 9.236, 10.751], [4.99, 0.286, 5.287], [5.391, 5.497, 3.776], [7.651, 2.199, 0.532], [9.017, 0.877, 3.058], [2.921, 7.41, 5.235], [9.036, 7.918, 7.601], [0.62, 5.474, 4.375], [5.172, 4.295, 8.057], [3.02, 5.641, 8.086], [8.095, 10.765, 5.813], [6.008, 8.231, 7.296], [0.782, 1.161, 2.971]]}}, "run_times": ["melt and quench on the learned potential PET-MAD-S 1.6 (with VASP's single points, to correct its pressure), 6 runs (97 atoms): 6,825 to 7,564 s each on 4 vCPUs (AMD EPYC).", "r²SCAN+rVV10 relaxation in VASP, 6 runs (97 atoms): 660 to 1,174 s each on 16 vCPUs (AMD EPYC).", "r²SCAN response to a field in VASP, 4 runs (97 atoms): 1,922 to 3,266 s each on 16 vCPUs (AMD EPYC).", "r²SCAN+rVV10 force constants in VASP, 4 runs (97 atoms): 885 to 1,158 s each on 16 vCPUs (AMD EPYC).", "r²SCAN+rVV10 elastic constants in VASP, 6 runs (97 atoms): 1,541 to 1,869 s each on 16 vCPUs (AMD EPYC).", "HSE06 levels in VASP, 4 runs (97 atoms): 228 to 655 s each on 16 vCPUs (AMD EPYC).", "r²SCAN optical spectrum in VASP, 4 runs (97 atoms): 795 to 1,279 s each on 16 vCPUs (AMD EPYC)."]}